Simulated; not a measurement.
{"formula": "Ni4GeSi3", "space_group": "Pm", "property": "plasma frequency and Fermi velocity", "method": {"name": "r²SCAN", "program": "The DFT code and BoltzTraP2 26.3.1", "known_error": "In our tests on 28 metals, its plasma frequencies missed the measured ones by 13% in the median and were mostly too high, most of all in the magnets Fe and FeSn, at 1.7 and 2.6 times the measured."}, "notes": ["BoltzTraP2 interpolated the bands from 1460 irreducible k-points. The sums over the Fermi surface are at 300 K, without spin–orbit coupling. The plasma frequency is Drude's, unscreened. All electrons are taken to have one mean free path λ, which isn't calculated. Correlations that make electrons heavier are left out."], "structure": {"cell": {"a": 5.172, "b": 3.357, "c": 5.644, "beta": 90.07}, "sites": [["Ni", "1a", 0, 0, 0], ["Ni", "1a", 0.4943, 0, 0.8825], ["Ni", "1b", 0.0183, 0.5, 0.3692], ["Ni", "1b", 0.5029, 0.5, 0.4931], ["Ge", "1a", 0.8227, 0, 0.6017], ["Si", "1a", 0.3247, 0, 0.2672], ["Si", "1b", 0.1895, 0.5, 0.7735], ["Si", "1b", 0.6863, 0.5, 0.1059]], "relaxed_in": "r²SCAN", "starting_structure": "a calculated one from the Open Quantum Materials Database"}, "values": {"plasma_frequency_eV": 5.4, "rms_fermi_velocity_1e5_m_per_s": 7.32, "resistivity_times_mean_free_path_1e-16_ohm_m2": 12.8, "lowest_plasma_frequency_eV": 5.1, "highest_plasma_frequency_eV": 5.65, "resistivity_times_mean_free_path_along_best_axis_1e-16_ohm_m2": 10.9, "resistivity_times_mean_free_path_along_worst_axis_1e-16_ohm_m2": 14.9}, "ground_state": {"method": "r²SCAN", "program": "dft", "energy_above_hull_meV_per_atom": 23, "magnetic_order": "none"}, "notes_on_the_results": {"notes": ["The plasma frequency is 5.65 eV at 4° from a, 5.44 along b and 5.10 at 4° from the normal to the ab plane, with a root mean square of 5.40.", "The resistivity times λ is 10.9 × 10⁻¹⁶ Ω m² at 3° from a, 13.3 along b and 14.9 at 3° from the normal to the ab plane, with a harmonic mean of 12.8."]}, "run_times": {"this_property": ["r²SCAN single point with band energies, 5 runs (8 atoms, 450 k-points): from 10 s (bands at 204 k-points) to 27 s (bands at 1,460 k-points) on 16 vCPUs (AMD EPYC), summing to 77 s.", "BoltzTraP2, band interpolation and Boltzmann transport, 3 runs (8 atoms, 4 bands): from 10 s (204 irreducible k-points) to 17 s (1,460 irreducible k-points) on 4 vCPUs (AMD EPYC), summing to 38 s.", "Together these used 23 vCPU-minutes."]}}